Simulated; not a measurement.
{"formula": "V5MoCr4", "space_group": "P4/mmm", "property": "plasma frequency and Fermi velocity", "method": {"name": "r²SCAN", "program": "The DFT code and BoltzTraP2 26.3.1", "known_error": "In our tests on 28 metals, its plasma frequencies missed the measured ones by 13% in the median and were mostly too high, most of all in the magnets Fe and FeSn, at 1.7 and 2.6 times the measured."}, "notes": ["BoltzTraP2 interpolated the bands from 3600 irreducible k-points. The sums over the Fermi surface are at 300 K, without spin–orbit coupling. The plasma frequency is Drude's, unscreened. All electrons are taken to have one mean free path λ, which isn't calculated. Correlations that make electrons heavier are left out.", "These are the figures of the magnetic order that is given, and can change much with that order.", "The remaining notes are on the crystal's structure and ground state.", "r²SCAN puts the magnetic metals Cr, Fe and Co too low in energy beside many of their compounds, so one that has been made can seem unstable, most of all where that element is among its competing phases.", "r²SCAN can give a metal moments that are too large, or that the real one lacks, and can choose the wrong order."], "structure": {"cell": {"a": 2.97, "c": 14.837}, "sites": [["V", "1a", 0, 0, 0], ["V", "2g", 0, 0, 0.196], ["V", "2g", 0, 0, 0.3944], ["Mo", "1d", 0.5, 0.5, 0.5], ["Cr", "2h", 0.5, 0.5, 0.0987], ["Cr", "2h", 0.5, 0.5, 0.296]], "relaxed_in": "r²SCAN", "starting_structure": "a calculated one from the Alexandria database"}, "values": {"plasma_frequency_eV": 5.07, "rms_fermi_velocity_1e5_m_per_s": 3.82, "resistivity_times_mean_free_path_1e-16_ohm_m2": 7.88, "lowest_plasma_frequency_eV": 2.88, "highest_plasma_frequency_eV": 5.87, "resistivity_times_mean_free_path_along_best_axis_1e-16_ohm_m2": 5.84, "resistivity_times_mean_free_path_along_worst_axis_1e-16_ohm_m2": 25.9}, "ground_state": {"method": "r²SCAN", "program": "dft", "energy_above_hull_meV_per_atom": 43, "magnetic_order": "antiferromagnetic"}, "notes_on_the_results": {"notes": ["The plasma frequency is 5.87 eV in the ab plane and 2.88 along c, with a root mean square of 5.07. On their own k-mesh, these sums have 0.88 states per eV and atom at the Fermi level.", "The resistivity times λ is 5.84 × 10⁻¹⁶ Ω m² in the ab plane and 25.9 along c, with a harmonic mean of 7.88."]}, "run_times": {"this_property": ["r²SCAN single point with band energies, 26 runs (20 atoms, 338 k-points, spin-polarised): from 50 s (bands at 49 k-points) to 2.5 min (bands at 290 k-points) on 16 vCPUs (AMD EPYC), summing to 46 min.", "BoltzTraP2, band interpolation and Boltzmann transport, 5 runs (20 atoms, 40 bands): from 5 s (120 irreducible k-points) to 27 s (1,452 irreducible k-points) on 4 vCPUs (AMD EPYC), summing to 54 s.", "BoltzTraP2, band interpolation and Boltzmann transport (20 atoms, 40 bands, 3,600 irreducible k-points): 1.7 min on 32 vCPUs (AMD EPYC).", "Together these used 13 vCPU-hours."]}}